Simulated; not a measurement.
{"formula": "Y2Fe3Al14", "space_group": "P6_3/mmc", "property": "magnetic ordering temperature, exchange couplings and magnons", "method": {"name": "r²SCAN linear response, with a classical Monte Carlo", "program": "The DFT code and UppASD 6.0.2"}, "notes": ["The spins are turned slightly, with all the electrons free to relax, and the energy is mapped on E = −Σ J e·e over pairs of unit vectors, so a positive J favours parallel spins.", "The model leaves out anisotropy, which can hold a collinear order against a small gain.", "The Curie–Weiss temperature is much rougher than an ordering temperature, and can have the wrong sign where couplings compete.", "A coupling's neighbours are the number of such pairs that an atom of its first site has, on average.", "An element's sites are numbered as they come in the structure.", "The remaining notes are on the crystal's structure and ground state.", "r²SCAN puts the magnetic metals Cr, Fe and Co too low in energy beside many of their compounds, so one that has been made can seem unstable, most of all where that element is among its competing phases."], "caution": "Some of these results are doubtful; see the notes after them.", "values": {"curie_temperature_K": null, "mean_field_temperature_K": null, "curie_weiss_temperature_K": 13, "model_keeps_the_order": false, "magnon_bandwidth_meV": null, "mean_spins_with_what_they_induce_μB": {"Fe": 0.29}, "chief_couplings": [{"pair": "Fe–Fe", "distance_Å": 4.36, "neighbours": 2, "J_meV": 0.69}, {"pair": "Fe–Fe", "distance_Å": 4.44, "neighbours": 4, "J_meV": 0.66}, {"pair": "Fe–Fe", "distance_Å": 6.22, "neighbours": 4, "J_meV": 0.94}, {"pair": "Fe–Fe", "distance_Å": 6.22, "neighbours": 4, "J_meV": -0.37}, {"pair": "Fe–Fe", "distance_Å": 7.68, "neighbours": 4, "J_meV": -0.25}, {"pair": "Fe–Fe", "distance_Å": 8.73, "neighbours": 2, "J_meV": -0.11}, {"pair": "Fe–Fe", "distance_Å": 8.83, "neighbours": 8, "J_meV": -0.05}, {"pair": "Fe–Fe", "distance_Å": 8.87, "neighbours": 2, "J_meV": -0.47}, {"pair": "Fe–Fe", "distance_Å": 8.87, "neighbours": 4, "J_meV": 0.01}]}, "structure": {"cell": {"a": 8.87, "c": 8.727}, "sites": [["Y", "2b", 0, 0, 0.25], ["Y", "2c", "1/3", "2/3", 0.25], ["Fe", "6g", 0.5, 0, 0], ["Al", "4f", "1/3", "2/3", 0.5927], ["Al", "12j", 0.3727, 0.0326, 0.25], ["Al", "12k", 0.1734, 0.3468, 0.0209]], "relaxed_in": "r²SCAN", "starting_structure": "a calculated one from the Alexandria database"}, "ground_state": {"method": "r²SCAN", "program": "dft", "energy_above_hull_meV_per_atom": 7, "magnetic_order": "ferromagnetic", "kind_of_order_is_decided_in_this_method": false}, "notes_on_the_results": {"notes": ["In this calculation it is a metal. The moment on Y2 (0.13 μB) counts as induced, and not as a spin. Induced moments are by Hirshfeld's partitioning.", "All of one atom's couplings add up to: Fe +3.38 meV. The model fades them out between 12 and 24 Å, and each sum is of the faded ones, though the chief couplings are given whole.", "Cooled in UppASD, the model ends in a spiral or canted state, 1.3 meV per spin below this order. That gain is 42.5% of the cooled state's energy. In that state the Fe–Fe pairs at 4.44 Å that are parallel in this order have a mean cosine of +0.39, and the Fe–Fe pairs at 6.22 Å that are parallel in this order have a mean cosine of +0.19.", "In a classical Monte Carlo (UppASD) the cooled state orders at 11 K, against 24 K in mean field. Since that state isn't the collinear order that was calculated, neither of its temperatures is given as a value. Couplings from small turns may not hold so far from the calculated order, so they suggest only that turning some spins would lower it. Moments this small change their size as they turn, which the model leaves out, so the temperatures may be wrong by a factor of two or more.", "The response is on a k-mesh of 216 points, with a smearing of 0.1 eV.", "A metal's distant couplings converge slowly. In our test on 142 metals of up to 16 atoms, by the force theorem, a k-mesh 1.5 times as fine, with the couplings faded out by 36 Å, changed the mean-field temperature by a median 1%. It changed those stiffnesses and magnon speeds that we would give as values by a median 3%, and one in ten by over 14%, and it reversed the order's stability against small turns in 9 of the metals.", "The remaining notes are on the crystal's structure and ground state.", "The magnetic order is undecided, since the lowest states are too close to rank with confidence. DFT often gives a metal weak moments that the real one lacks, so this one's may not be real."]}, "run_times": {"this_property": ["r²SCAN single point (38 atoms, 3×3×3 k-mesh, spin-polarised, light settings): 12 s on 16 vCPUs (AMD EPYC).", "r²SCAN single point with exchange couplings (38 atoms, 216 k-points, spin-polarised): 11 min on 60 vCPUs (Intel Xeon).", "UppASD, classical Heisenberg Monte Carlo temperature scan with the model's ground state (6 spins and 1,812 couplings per cell, supercells of some thousands of spins): 5.0 min on 2 vCPUs (AMD EPYC).", "Together these used 12 vCPU-hours."]}}